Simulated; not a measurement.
{"formula": "AgBi2CuO2Se2", "space_group": "P-4m2", "property": "refractive index and optical absorption", "method": {"name": "r²SCAN with spin–orbit coupling, by independent particles, with the shift that would give HSE06's gap without the coupling, and without excitons, local fields or phonons", "program": "dft", "known_error": "In our tests it missed 15 measured gaps of compounds of Tl, Pb or Bi by 0.4 eV on average, mostly too low, and eight refractive indices were 4% too high."}, "notes": ["Each transition is smeared by 0.1 eV, which limits how well an onset is placed.", "The remaining notes are on the crystal's structure and ground state.", "r²SCAN binds monovalent Cu in oxides too weakly against divalent Cu and the metal, by about 0.1 eV for each Cu atom in our test against measurement. So it makes Cu₂O unstable against CuO and Cu, though the real one is stable.", "The ground state's two gaps alone don't show whether spin–orbit coupling has inverted the bands.", "r²SCAN puts Cu's and Ag's filled d levels too high, so such a compound's gap is typically 0.6 to 1.1 eV too narrow, and can close.", "With spin–orbit coupling a gap in r²SCAN is usually too narrow, unless the bands are inverted, so it needn't be nearer the real one than the gap without."], "caution": "Some of these results are doubtful; see the notes after them.", "structure": {"cell": {"a": 3.949, "c": 9.36}, "sites": [["Ag", "1a", 0, 0, 0], ["Bi", "2g", 0, 0.5, 0.367], ["Cu", "1b", 0.5, 0.5, 0], ["O", "1c", 0.5, 0.5, 0.5], ["O", "1d", 0, 0, 0.5], ["Se", "2g", 0, 0.5, 0.8104]], "relaxed_in": "r²SCAN", "starting_structure": "a calculated one from the Open Quantum Materials Database"}, "values": {"refractive_index_at_long_wavelengths": 3.47, "electronic_permittivity": 12.1, "refractive_index_at_589_nm": 4.0, "refractive_index_at_589_nm_by_polarisation": {"across c": 3.88, "along c": 4.21}, "birefringence_at_long_wavelengths": 0.166, "birefringence_at_589_nm": 0.328, "abbe_number": null, "onset_of_direct_absorption_at_1_per_μm_eV": 1.11, "onset_above_band_gap_eV": 0.22, "onset_of_direct_absorption_at_10_per_μm_eV": 1.7, "direct_absorption_at_589_nm_per_μm": 30, "efficiency_of_an_ideal_solar_cell_0.5_μm_thick_by_direct_absorption_percent": 24.0}, "ground_state": {"method": "r²SCAN", "program": "dft", "energy_above_hull_meV_per_atom": 27, "magnetic_order": "none"}, "notes_on_the_results": {"notes": ["Every transition is moved up by 0.54 eV, which without the coupling would make the least direct gap 1.35 eV, as in HSE06. The coupling narrows r²SCAN's least direct gap by 0.34 eV, to 0.47 eV, which the shift makes 1.01 eV. It narrows r²SCAN's band gap by 0.26 eV, and the same change turns the 1.15 eV in HSE06 into 0.89 eV.", "Some polarisation reaches 1 per μm at 1.07 eV, and at 1.49 eV all of them do, a spread of 0.42 eV. By axis, it is first reached at 1.07 eV across c and 1.49 eV along c.", "Up to 8 eV, the mean ε₂, smoothed, has peaks of 11 at 2.2 eV and 13 at 4.9 eV.", "Light of 589 nm lies above the direct gap, so the index there is the real part of a complex one, which we haven't tested and which can change fast with the wavelength. The mean index doesn't rise from 656 nm to 486, where it is 4.24 and 3.43, so it has no Abbe number.", "Sunlight (AM1.5G) offers 52.1 mA/cm² above the band gap of 0.89 eV, of which a film 500 nm thick on a mirror, with no reflection at its front, absorbs 43.6 by direct transitions. With only the radiative loss of a perfect absorber with that gap, a film's efficiency would be 24.0%. That is as uncertain as the absorption near the edge.", "Without the coupling, by the same functional and shift, absorption would reach 1 per μm at 1.40 eV, which is 0.25 eV above its band gap of 1.15 eV; the spread between polarisations would be 0.62 eV; at 589 nm the absorption would be 4.3 per μm and the index 3.90; a film's efficiency would be 25.0%.", "The shift exceeds the unshifted direct gap with the coupling, so the strength of the absorption near the edge is uncertain."]}, "run_times": {"this_property": ["r²SCAN single point, 2 runs (8 atoms): 12 s (64 k-points) and 21 s (256 k-points) on 4 vCPUs (AMD EPYC).", "HSE06 single point with band energies (8 atoms, 147 k-points, bands at 5 k-points): 35 s on 16 vCPUs (AMD EPYC).", "r²SCAN+SOC single point with band energies (8 atoms, 100 k-points, with a search for the band edges over many further k-points): 14 s on 16 vCPUs (AMD EPYC).", "r²SCAN+SOC ground state and band symmetries (8 atoms, 256 k-points): 45 s on 16 vCPUs (AMD EPYC).", "r²SCAN+SOC single point with independent-particle optics (8 atoms, 216 k-points, 13,824-point k-mesh for the optics, 60 empty bands): 18 min on 32 vCPUs (AMD EPYC).", "r²SCAN single point with independent-particle optics (8 atoms, 216 k-points, 13,824-point k-mesh for the optics, 30 empty bands): 4.8 min on 16 vCPUs (AMD EPYC).", "r²SCAN single point with independent-particle optics (8 atoms, 256 k-points, 30 empty bands): 4.0 min on 4 vCPUs (AMD EPYC).", "Together these used 12 vCPU-hours."]}}